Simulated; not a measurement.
{"material": "amorphous Ga₀.₉Ta₀.₁O₁.₆ on GaN", "family": "amorphous insulators on GaN and silicon carbide", "design": {"channel": "GaN", "host": "Ga", "guest": "Ta", "share": 0.1, "nitrogen": 0}, "what": "one periodic stack of amorphous Ga₀.₉Ta₀.₁O₁.₆ and GaN(0001), with two interfaces", "formula": "Ga163Ta5H18N120O86", "method": "Quenched from the melt with the learned potential PET-MAD, and partly relaxed in r²SCAN with the channel's inner planes held. The barriers use this stack's line-up, HSE06 edges for the channel, and dielectric-dependent PBE0 edges for the vibrating glass. The channel is two mirrored halves, whose backs are capped with hydrogen and face each other across a gap.", "check_against_measurements": {"summary": "Barriers for holes were compared with 18 photoemission values from three groups, mostly of simple oxides on GaN. A change of insulator within one group's values was 0.63 eV off, against 1.03 eV for predicting no change, but among the metal oxides alone it was hardly better than predicting no change. Barriers for electrons failed the same check (1.6 eV off, no better than no change), and oxynitrides, the interface's own dipole and the other properties are unchecked.", "properties": {"barrier for holes": {"bar": "missed, with an error in a change of 0.63 eV, where 0.5 was allowed and predicting no change gives 1.03", "least_change_taken_as_resolved": "0.65 eV"}}, "failed": {"barrier for electrons": "an error in a change of 1.63 eV, against a bar of 0.50 and 1.60 for predicting no change"}}, "known_limit": "Against 12 measured cases on GaN and SiC, ten of this method's conduction edges were within about 0.8 eV, as often high as low. MgO's was about 3 eV too low, and that of an oxide of Al and Ti 1.5 eV too high. So a change in the barrier for electrons between insulators was no better than predicting none.", "caveats": ["By our own rule, a cell is partly crystallised if its cations' strongest Bragg peak is over half a perfect crystal's. Glassy ones have 0.15 to 0.4 of it, and some lie between.", "The hybrid's gaps of these glasses can miss those of real films by about 2 eV either way. Silica's is 9.9 eV against a measured 8.9 (Afanas'ev and Stesmans, 2000), and MgO's barriers on GaN are 2.3 eV for holes and 0.1 for electrons, against a measured 1.2 and 2.8 (Supardan and colleagues, 2019)."], "against_photoemission": "This very pair wasn't compared. In the check's Ga₂O₃ on GaN, the insulator's conduction edge over the channel's valence edge is 0.38 eV below one group's measured value, and the barrier for holes is within 0.1 eV of one group's measured value. This design may miss by another amount.", "quench_ps": 14.1, "partly_crystallised": false, "strongest_bragg_peak_of_the_cations": 0.161, "barriers_ev": {"electrons": 0.202, "holes": 1.643}, "r2scan_gap_at_one_k_point_ev": 2.411, "largest_force_left_ev_angstrom": 0.09, "structure_from_learned_potential": {"lattice_angstrom": [[9.567, 5.524, 0.0], [-9.567, 5.524, 0.0], [0.0, 0.0, 47.664]], "sites_fractional": [["Ga", 0.0003, 0.5034, 0.5875], ["Ga", 0.1668, 0.8371, 0.5888], ["Ga", 0.0017, 0.0034, 0.588], ["Ga", 0.1695, 0.3382, 0.5875], ["Ga", 0.3321, 0.6667, 0.5874], ["Ga", 0.342, 0.1723, 0.5893], ["Ga", 0.5057, 0.502, 0.5884], ["Ga", 0.6657, 0.8328, 0.5877], ["Ga", 0.4959, 0.9985, 0.5879], ["Ga", 0.6647, 0.3349, 0.5885], ["Ga", 0.8368, 0.6741, 0.5893], ["Ga", 0.8336, 0.1691, 0.5891], ["N", 0.1669, 0.6704, 0.5751], ["N", 0.3322, 0.0013, 0.5746], ["N", 0.1715, 0.1705, 0.576], ["N", 0.3371, 0.5022, 0.5751], ["N", 0.4997, 0.8333, 0.5747], ["N", 0.5026, 0.3358, 0.574], ["N", 0.6706, 0.671, 0.5743], ["N", 0.833, 0.0022, 0.5758], ["N", 0.6657, 0.1655, 0.5757], ["N", 0.8333, 0.5045, 0.5758], ["N", 0.0022, 0.8379, 0.5748], ["N", 0.9996, 0.3349, 0.5746], ["Ga", 0.1668, 0.6676, 0.5341], ["Ga", 0.333, 0.0002, 0.5342], ["Ga", 0.1681, 0.1671, 0.5346], ["Ga", 0.3344, 0.5003, 0.5341], ["Ga", 0.5002, 0.8334, 0.534], ["Ga", 0.5002, 0.3334, 0.5339], ["Ga", 0.6674, 0.6669, 0.5341], ["Ga", 0.8332, 0.0003, 0.5344], ["Ga", 0.6666, 0.1664, 0.5345], ["Ga", 0.8329, 0.5008, 0.5345], ["Ga", 0.0001, 0.8335, 0.5342], ["Ga", 0.9998, 0.3332, 0.534], ["N", 0.0, 0.5, 0.5207], ["N", 0.1667, 0.8333, 0.5207], ["N", 0.0, 0.0, 0.5207], ["N", 0.1667, 0.3333, 0.5207], ["N", 0.3333, 0.6667, 0.5207], ["N", 0.3333, 0.1667, 0.5207], ["N", 0.5, 0.5, 0.5207], ["N", 0.6667, 0.8333, 0.5207], ["N", 0.5, 0.0, 0.5207], ["N", 0.6667, 0.3333, 0.5207], ["N", 0.8333, 0.6667, 0.5207], ["N", 0.8333, 0.1667, 0.5207], ["Ga", 0.0, 0.5, 0.4797], ["Ga", 0.1667, 0.8333, 0.4797], ["Ga", 0.0, 0.0, 0.4797], ["Ga", 0.1667, 0.3333, 0.4797], ["Ga", 0.3333, 0.6667, 0.4797], ["Ga", 0.3333, 0.1667, 0.4797], ["Ga", 0.5, 0.5, 0.4797], ["Ga", 0.6667, 0.8333, 0.4797], ["Ga", 0.5, 0.0, 0.4797], ["Ga", 0.6667, 0.3333, 0.4797], ["Ga", 0.8333, 0.6667, 0.4797], ["Ga", 0.8333, 0.1667, 0.4797], ["N", 0.1667, 0.6667, 0.4662], ["N", 0.3333, 1.0, 0.4662], ["N", 0.1667, 0.1667, 0.4662], ["N", 0.3333, 0.5, 0.4662], ["N", 0.5, 0.8333, 0.4662], ["N", 0.5, 0.3333, 0.4662], ["N", 0.6667, 0.6667, 0.4662], ["N", 0.8333, 1.0, 0.4662], ["N", 0.6667, 0.1667, 0.4662], ["N", 0.8333, 0.5, 0.4662], ["N", 0.0, 0.8333, 0.4662], ["N", 1.0, 0.3333, 0.4662], ["Ga", 0.1667, 0.6667, 0.4252], ["Ga", 0.3333, 1.0, 0.4252], ["Ga", 0.1667, 0.1667, 0.4252], ["Ga", 0.3333, 0.5, 0.4252], ["Ga", 0.5, 0.8333, 0.4252], ["Ga", 0.5, 0.3333, 0.4252], ["Ga", 0.6667, 0.6667, 0.4252], ["Ga", 0.8333, 1.0, 0.4252], ["Ga", 0.6667, 0.1667, 0.4252], ["Ga", 0.8333, 0.5, 0.4252], ["Ga", 0.0, 0.8333, 0.4252], ["Ga", 1.0, 0.3333, 0.4252], ["N", 0.0, 0.5, 0.4118], ["N", 0.1667, 0.8333, 0.4118], ["N", 0.0, 0.0, 0.4118], ["N", 0.1667, 0.3333, 0.4118], ["N", 0.3333, 0.6667, 0.4118], ["N", 0.3333, 0.1667, 0.4118], ["N", 0.5, 0.5, 0.4118], ["N", 0.6667, 0.8333, 0.4118], ["N", 0.5, 0.0, 0.4118], ["N", 0.6667, 0.3333, 0.4118], ["N", 0.8333, 0.6667, 0.4118], ["N", 0.8333, 0.1667, 0.4118], ["Ga", 0.0, 0.5, 0.3707], ["Ga", 0.1667, 0.8333, 0.3707], ["Ga", 0.0, 0.0, 0.3707], ["Ga", 0.1667, 0.3333, 0.3707], ["Ga", 0.3333, 0.6667, 0.3707], ["Ga", 0.3333, 0.1667, 0.3707], ["Ga", 0.5, 0.5, 0.3707], ["Ga", 0.6667, 0.8333, 0.3707], ["Ga", 0.5, 0.0, 0.3707], ["Ga", 0.6667, 0.3333, 0.3707], ["Ga", 0.8333, 0.6667, 0.3707], ["Ga", 0.8333, 0.1667, 0.3707], ["N", 0.1667, 0.6667, 0.3573], ["N", 0.3333, 1.0, 0.3573], ["N", 0.1667, 0.1667, 0.3573], ["N", 0.3333, 0.5, 0.3573], ["N", 0.5, 0.8333, 0.3573], ["N", 0.5, 0.3333, 0.3573], ["N", 0.6667, 0.6667, 0.3573], ["N", 0.8333, 1.0, 0.3573], ["N", 0.6667, 0.1667, 0.3573], ["N", 0.8333, 0.5, 0.3573], ["N", 0.0, 0.8333, 0.3573], ["N", 1.0, 0.3333, 0.3573], ["H", 0.3333, 1.0, 0.3359], ["H", 0.1667, 0.1667, 0.3359], ["H", 0.3333, 0.5, 0.3359], ["H", 0.5, 0.8333, 0.3359], ["H", 0.6667, 0.6667, 0.3359], ["H", 0.6667, 0.1667, 0.3359], ["H", 0.8333, 0.5, 0.3359], ["H", 0.0, 0.8333, 0.3359], ["H", 1.0, 0.3333, 0.3359], ["Ga", 0.0018, 0.4994, 0.0025], ["Ga", 0.1736, 0.8361, 0.0009], ["Ga", 0.0019, 0.0007, 0.9986], ["Ga", 0.1696, 0.3325, 0.0014], ["Ga", 0.335, 0.666, 0.9995], ["Ga", 0.3355, 0.1697, 0.0014], ["Ga", 0.5003, 0.4975, 0.9994], ["Ga", 0.6681, 0.8286, 0.9978], ["Ga", 0.5023, 0.9992, 0.9997], ["Ga", 0.6658, 0.3329, 0.9996], ["Ga", 0.8414, 0.6672, 0.9983], ["Ga", 0.8333, 0.1647, 0.0005], ["N", 0.1699, 0.6669, 0.0142], ["N", 0.3384, 0.0028, 0.0133], ["N", 0.1647, 0.1645, 0.0143], ["N", 0.3342, 0.501, 0.0139], ["N", 0.5042, 0.8332, 0.0127], ["N", 0.5021, 0.3349, 0.0144], ["N", 0.6722, 0.6645, 0.0121], ["N", 0.8311, 0.9968, 0.0127], ["N", 0.6669, 0.1649, 0.0135], ["N", 0.8344, 0.5005, 0.0132], ["N", 0.0045, 0.8338, 0.013], ["N", 0.0005, 0.3312, 0.0138], ["Ga", 0.1679, 0.667, 0.0547], ["Ga", 0.3343, 0.0007, 0.0545], ["Ga", 0.1656, 0.1658, 0.0546], ["Ga", 0.3338, 0.5005, 0.0544], ["Ga", 0.5012, 0.8336, 0.0539], ["Ga", 0.5006, 0.3342, 0.0546], ["Ga", 0.6676, 0.6664, 0.0535], ["Ga", 0.8327, 0.9989, 0.0538], ["Ga", 0.6666, 0.1665, 0.0543], ["Ga", 0.8329, 0.5005, 0.0543], ["Ga", 0.0002, 0.8334, 0.0539], ["Ga", 0.0001, 0.3326, 0.0547], ["N", 0.0, 0.5, 0.0679], ["N", 0.1667, 0.8333, 0.0679], ["N", 0.0, 0.0, 0.0679], ["N", 0.1667, 0.3333, 0.0679], ["N", 0.3333, 0.6667, 0.0679], ["N", 0.3333, 0.1667, 0.0679], ["N", 0.5, 0.5, 0.0679], ["N", 0.6667, 0.8333, 0.0679], ["N", 0.5, 0.0, 0.0679], ["N", 0.6667, 0.3333, 0.0679], ["N", 0.8333, 0.6667, 0.0679], ["N", 0.8333, 0.1667, 0.0679], ["Ga", 0.0, 0.5, 0.109], ["Ga", 0.1667, 0.8333, 0.109], ["Ga", 0.0, 0.0, 0.109], ["Ga", 0.1667, 0.3333, 0.109], ["Ga", 0.3333, 0.6667, 0.109], ["Ga", 0.3333, 0.1667, 0.109], ["Ga", 0.5, 0.5, 0.109], ["Ga", 0.6667, 0.8333, 0.109], ["Ga", 0.5, 0.0, 0.109], ["Ga", 0.6667, 0.3333, 0.109], ["Ga", 0.8333, 0.6667, 0.109], ["Ga", 0.8333, 0.1667, 0.109], ["N", 0.1667, 0.6667, 0.1224], ["N", 0.3333, 1.0, 0.1224], ["N", 0.1667, 0.1667, 0.1224], ["N", 0.3333, 0.5, 0.1224], ["N", 0.5, 0.8333, 0.1224], ["N", 0.5, 0.3333, 0.1224], ["N", 0.6667, 0.6667, 0.1224], ["N", 0.8333, 1.0, 0.1224], ["N", 0.6667, 0.1667, 0.1224], ["N", 0.8333, 0.5, 0.1224], ["N", 0.0, 0.8333, 0.1224], ["N", 1.0, 0.3333, 0.1224], ["Ga", 0.1667, 0.6667, 0.1635], ["Ga", 0.3333, 1.0, 0.1635], ["Ga", 0.1667, 0.1667, 0.1635], ["Ga", 0.3333, 0.5, 0.1635], ["Ga", 0.5, 0.8333, 0.1635], ["Ga", 0.5, 0.3333, 0.1635], ["Ga", 0.6667, 0.6667, 0.1635], ["Ga", 0.8333, 1.0, 0.1635], ["Ga", 0.6667, 0.1667, 0.1635], ["Ga", 0.8333, 0.5, 0.1635], ["Ga", 0.0, 0.8333, 0.1635], ["Ga", 1.0, 0.3333, 0.1635], ["N", 0.0, 0.5, 0.1769], ["N", 0.1667, 0.8333, 0.1769], ["N", 0.0, 0.0, 0.1769], ["N", 0.1667, 0.3333, 0.1769], ["N", 0.3333, 0.6667, 0.1769], ["N", 0.3333, 0.1667, 0.1769], ["N", 0.5, 0.5, 0.1769], ["N", 0.6667, 0.8333, 0.1769], ["N", 0.5, 0.0, 0.1769], ["N", 0.6667, 0.3333, 0.1769], ["N", 0.8333, 0.6667, 0.1769], ["N", 0.8333, 0.1667, 0.1769], ["Ga", 0.0, 0.5, 0.218], ["Ga", 0.1667, 0.8333, 0.218], ["Ga", 0.0, 0.0, 0.218], ["Ga", 0.1667, 0.3333, 0.218], ["Ga", 0.3333, 0.6667, 0.218], ["Ga", 0.3333, 0.1667, 0.218], ["Ga", 0.5, 0.5, 0.218], ["Ga", 0.6667, 0.8333, 0.218], ["Ga", 0.5, 0.0, 0.218], ["Ga", 0.6667, 0.3333, 0.218], ["Ga", 0.8333, 0.6667, 0.218], ["Ga", 0.8333, 0.1667, 0.218], ["N", 0.1667, 0.6667, 0.2314], ["N", 0.3333, 1.0, 0.2314], ["N", 0.1667, 0.1667, 0.2314], ["N", 0.3333, 0.5, 0.2314], ["N", 0.5, 0.8333, 0.2314], ["N", 0.5, 0.3333, 0.2314], ["N", 0.6667, 0.6667, 0.2314], ["N", 0.8333, 1.0, 0.2314], ["N", 0.6667, 0.1667, 0.2314], ["N", 0.8333, 0.5, 0.2314], ["N", 0.0, 0.8333, 0.2314], ["N", 1.0, 0.3333, 0.2314], ["H", 0.3333, 1.0, 0.2528], ["H", 0.1667, 0.1667, 0.2528], ["H", 0.3333, 0.5, 0.2528], ["H", 0.5, 0.8333, 0.2528], ["H", 0.6667, 0.6667, 0.2528], ["H", 0.6667, 0.1667, 0.2528], ["H", 0.8333, 0.5, 0.2528], ["H", 0.0, 0.8333, 0.2528], ["H", 1.0, 0.3333, 0.2528], ["O", 0.9054, 0.7595, 0.7391], ["Ga", 0.2505, 0.9683, 0.8779], ["Ga", 0.4626, 0.9702, 0.6968], ["O", 0.2621, 0.5307, 0.6776], ["O", 0.8861, 0.6894, 0.9575], ["O", 0.0213, 0.9678, 0.7808], ["O", 0.0038, 0.0215, 0.6272], ["O", 0.2537, 0.4727, 0.7741], ["O", 0.3212, 0.6572, 0.6267], ["O", 0.2583, 0.3235, 0.8269], ["O", 0.2006, 0.0201, 0.6691], ["O", 0.1863, 0.5312, 0.8585], ["O", 0.6226, 0.3953, 0.8757], ["O", 0.363, 0.6963, 0.9613], ["O", 0.8807, 0.8866, 0.9065], ["O", 0.2794, 0.8193, 0.6968], ["Ga", 0.9357, 0.5586, 0.7949], ["O", 0.7804, 0.5606, 0.7778], ["O", 0.6993, 0.8558, 0.8504], ["Ga", 0.2659, 0.1965, 0.6824], ["Ga", 0.8443, 0.8345, 0.9445], ["O", 0.4795, 0.0979, 0.6717], ["O", 0.9505, 0.3952, 0.7891], ["Ga", 0.2358, 0.3073, 0.789], ["O", 0.5122, 0.3161, 0.8163], ["Ga", 0.3982, 0.2975, 0.8455], ["Ga", 0.8525, 0.3455, 0.6448], ["O", 0.5471, 0.501, 0.6249], ["O", 0.5085, 0.0015, 0.9589], ["O", 0.0919, 0.1947, 0.6771], ["O", 0.6899, 0.3236, 0.6263], ["Ga", 0.3528, 0.688, 0.6995], ["O", 0.2925, 0.3308, 0.7111], ["Ga", 0.8867, 0.7688, 0.7784], ["O", 0.6544, 0.1826, 0.7911], ["O", 0.6772, 0.1965, 0.9081], ["Ga", 0.5299, 0.2175, 0.8943], ["Ga", 0.1463, 0.3599, 0.6973], ["O", 0.4581, 0.3065, 0.9165], ["O", 0.1603, 0.8605, 0.6276], ["Ga", 0.483, 0.4808, 0.7012], ["O", 0.4572, 0.333, 0.6763], ["O", 0.1572, 0.3325, 0.9619], ["O", 0.732, 0.8591, 0.7188], ["Ga", 0.0052, 0.3417, 0.9476], ["O", 0.637, 0.6543, 0.9078], ["Ga", 0.0609, 0.3829, 0.7623], ["O", 0.0064, 0.5018, 0.6264], ["Ga", 0.491, 0.6515, 0.939], ["O", 0.5674, 0.0175, 0.7296], ["O", 0.6536, 0.5353, 0.7221], ["O", 0.3906, 0.1454, 0.865], ["Ga", 0.9097, 0.4203, 0.7022], ["O", 0.3159, 0.1935, 0.9646], ["O", 0.4548, 0.9506, 0.6257], ["O", 0.4407, 0.6366, 0.8185], ["O", 0.8034, 0.357, 0.7361], ["Ga", 0.6708, 0.6632, 0.6411], ["O", 0.7744, 0.8414, 0.7922], ["Ga", 0.7915, 0.4982, 0.8594], ["O", 0.3344, 0.0096, 0.7919], ["O", 0.1715, 0.1811, 0.9128], ["Ga", 0.0216, 0.0598, 0.8932], ["O", 0.9206, 0.4855, 0.8817], ["Ga", 0.1155, 0.6061, 0.8815], ["Ga", 0.6678, 0.1784, 0.947], ["O", 0.6548, 0.3186, 0.9622], ["O", 0.0104, 0.3545, 0.911], ["O", 0.8513, 0.7242, 0.6272], ["Ga", 0.6077, 0.7678, 0.8096], ["Ta", 0.3029, 0.3099, 0.9383], ["O", 0.7869, 0.0743, 0.758], ["Ga", 0.6441, 0.9084, 0.7441], ["O", 0.6344, 0.8058, 0.6269], ["O", 0.8555, 0.1848, 0.6288], ["O", 0.6321, 0.636, 0.6786], ["O", 0.1945, 0.9311, 0.7371], ["Ga", 0.3824, 0.6295, 0.7565], ["O", 0.4373, 0.4611, 0.8628], ["Ga", 0.695, 0.1796, 0.7511], ["Ta", 0.36, 0.8437, 0.9346], ["Ga", 0.0245, 0.8846, 0.6477], ["O", 0.1977, 0.8211, 0.9626], ["O", 0.3672, 0.4875, 0.9168], ["O", 0.5546, 0.2642, 0.7516], ["Ga", 0.0123, 0.8034, 0.846], ["O", 0.9137, 0.1262, 0.879], ["O", 0.6674, 0.7905, 0.9588], ["Ga", 0.8624, 0.284, 0.8876], ["O", 0.9994, 0.3758, 0.6717], ["Ga", 0.1955, 0.0169, 0.7692], ["O", 0.1628, 0.6948, 0.9169], ["O", 0.4674, 0.7914, 0.9152], ["Ga", 0.5182, 0.475, 0.8969], ["O", 0.7567, 0.2013, 0.8537], ["O", 0.2736, 0.6834, 0.7364], ["O", 0.7548, 0.3522, 0.6767], ["Ga", 0.3299, 0.0075, 0.6443], ["O", 0.464, 0.4901, 0.962], ["O", 0.0636, 0.6533, 0.7651], ["Ga", 0.162, 0.5044, 0.6441], ["O", 0.5314, 0.7862, 0.7715], ["O", 0.8344, 0.1909, 0.9612], ["O", 0.1579, 0.3465, 0.6265], ["Ga", 0.8144, 0.2709, 0.816], ["Ga", 0.3216, 0.5113, 0.8439], ["O", 0.8302, 0.4471, 0.8259], ["O", 0.994, 0.6129, 0.7054], ["Ga", 0.7064, 0.4484, 0.7471], ["Ga", 0.0134, 0.181, 0.6426], ["O", 0.0086, 0.5016, 0.9632], ["Ta", 0.7887, 0.7372, 0.7077], ["O", 0.9176, 0.8228, 0.6797], ["O", 0.3942, 0.1765, 0.626], ["O", 0.4495, 0.614, 0.7213], ["Ga", 0.4826, 0.8138, 0.6413], ["O", 0.3605, 0.9836, 0.9082], ["O", 0.1537, 0.7839, 0.8636], ["O", 0.5044, 0.8362, 0.6795], ["O", 0.0906, 0.9791, 0.8656], ["O", 0.9793, 0.9887, 0.9612], ["Ga", 0.793, 0.0493, 0.8501], ["Ga", 0.0396, 0.6673, 0.9469], ["Ga", 0.9063, 0.0518, 0.7836], ["Ta", 0.1305, 0.7391, 0.7305], ["O", 0.3138, 0.2126, 0.7734], ["O", 0.061, 0.2215, 0.7732], ["O", 0.0461, 0.3881, 0.7246], ["O", 0.8575, 0.118, 0.815], ["Ga", 0.7457, 0.7714, 0.88], ["Ga", 0.5711, 0.2843, 0.6571], ["O", 0.8334, 0.6868, 0.8607], ["Ta", 0.4804, 0.1918, 0.788], ["O", 0.9848, 0.7417, 0.8098]]}, "structure_after_r2scan": {"lattice_angstrom": [[9.567, 5.524, 0.0], [-9.567, 5.524, 0.0], [0.0, 0.0, 47.664]], "sites_fractional": [["Ga", 0.0002, 0.5035, 0.5877], ["Ga", 0.1666, 0.8375, 0.5889], ["Ga", 0.0017, 0.0034, 0.5882], ["Ga", 0.1694, 0.3383, 0.5877], ["Ga", 0.3322, 0.667, 0.5877], ["Ga", 0.3422, 0.1725, 0.5895], ["Ga", 0.5057, 0.5023, 0.5887], ["Ga", 0.6654, 0.8333, 0.5881], ["Ga", 0.4959, 0.9987, 0.5882], ["Ga", 0.6647, 0.3351, 0.5888], ["Ga", 0.8365, 0.6744, 0.5896], ["Ga", 0.8338, 0.1695, 0.5891], ["N", 0.167, 0.6707, 0.5753], ["N", 0.3325, 0.0016, 0.5747], ["N", 0.1714, 0.1707, 0.5761], ["N", 0.3371, 0.5027, 0.5752], ["N", 0.4996, 0.8335, 0.5749], ["N", 0.5029, 0.3363, 0.5742], ["N", 0.6707, 0.6716, 0.5746], ["N", 0.833, 0.0024, 0.576], ["N", 0.6658, 0.1659, 0.5759], ["N", 0.8333, 0.5048, 0.576], ["N", 0.002, 0.8381, 0.575], ["N", 0.9999, 0.3354, 0.5746], ["Ga", 0.1667, 0.6676, 0.5342], ["Ga", 0.333, 0.0003, 0.5342], ["Ga", 0.1681, 0.1673, 0.5347], ["Ga", 0.3344, 0.5003, 0.5343], ["Ga", 0.5001, 0.8335, 0.5341], ["Ga", 0.5003, 0.3336, 0.534], ["Ga", 0.6674, 0.6671, 0.5342], ["Ga", 0.8331, 0.0003, 0.5345], ["Ga", 0.6665, 0.1665, 0.5346], ["Ga", 0.8329, 0.501, 0.5347], ["Ga", 0.0001, 0.8336, 0.5342], ["Ga", 0.9998, 0.3334, 0.534], ["N", 0.0, 0.5, 0.5207], ["N", 0.1667, 0.8333, 0.5207], ["N", 0.0, 0.0, 0.5207], ["N", 0.1667, 0.3333, 0.5207], ["N", 0.3333, 0.6667, 0.5207], ["N", 0.3333, 0.1667, 0.5207], ["N", 0.5, 0.5, 0.5207], ["N", 0.6667, 0.8333, 0.5207], ["N", 0.5, 0.0, 0.5207], ["N", 0.6667, 0.3333, 0.5207], ["N", 0.8333, 0.6667, 0.5207], ["N", 0.8333, 0.1667, 0.5207], ["Ga", 0.0, 0.5, 0.4797], ["Ga", 0.1667, 0.8333, 0.4797], ["Ga", 0.0, 0.0, 0.4797], ["Ga", 0.1667, 0.3333, 0.4797], ["Ga", 0.3333, 0.6667, 0.4797], ["Ga", 0.3333, 0.1667, 0.4797], ["Ga", 0.5, 0.5, 0.4797], ["Ga", 0.6667, 0.8333, 0.4797], ["Ga", 0.5, 0.0, 0.4797], ["Ga", 0.6667, 0.3333, 0.4797], ["Ga", 0.8333, 0.6667, 0.4797], ["Ga", 0.8333, 0.1667, 0.4797], ["N", 0.1667, 0.6667, 0.4662], ["N", 0.3333, 1.0, 0.4662], ["N", 0.1667, 0.1667, 0.4662], ["N", 0.3333, 0.5, 0.4662], ["N", 0.5, 0.8333, 0.4662], ["N", 0.5, 0.3333, 0.4662], ["N", 0.6667, 0.6667, 0.4662], ["N", 0.8333, 1.0, 0.4662], ["N", 0.6667, 0.1667, 0.4662], ["N", 0.8333, 0.5, 0.4662], ["N", 0.0, 0.8333, 0.4662], ["N", 1.0, 0.3333, 0.4662], ["Ga", 0.1667, 0.6667, 0.4252], ["Ga", 0.3333, 1.0, 0.4252], ["Ga", 0.1667, 0.1667, 0.4252], ["Ga", 0.3333, 0.5, 0.4252], ["Ga", 0.5, 0.8333, 0.4252], ["Ga", 0.5, 0.3333, 0.4252], ["Ga", 0.6667, 0.6667, 0.4252], ["Ga", 0.8333, 1.0, 0.4252], ["Ga", 0.6667, 0.1667, 0.4252], ["Ga", 0.8333, 0.5, 0.4252], ["Ga", 0.0, 0.8333, 0.4252], ["Ga", 1.0, 0.3333, 0.4252], ["N", 0.0, 0.5, 0.4118], ["N", 0.1667, 0.8333, 0.4118], ["N", 0.0, 0.0, 0.4118], ["N", 0.1667, 0.3333, 0.4118], ["N", 0.3333, 0.6667, 0.4118], ["N", 0.3333, 0.1667, 0.4118], ["N", 0.5, 0.5, 0.4118], ["N", 0.6667, 0.8333, 0.4118], ["N", 0.5, 0.0, 0.4118], ["N", 0.6667, 0.3333, 0.4118], ["N", 0.8333, 0.6667, 0.4118], ["N", 0.8333, 0.1667, 0.4118], ["Ga", 0.0, 0.5, 0.3707], ["Ga", 0.1667, 0.8333, 0.3707], ["Ga", 0.0, 0.0, 0.3707], ["Ga", 0.1667, 0.3333, 0.3707], ["Ga", 0.3333, 0.6667, 0.3707], ["Ga", 0.3333, 0.1667, 0.3707], ["Ga", 0.5, 0.5, 0.3707], ["Ga", 0.6667, 0.8333, 0.3707], ["Ga", 0.5, 0.0, 0.3707], ["Ga", 0.6667, 0.3333, 0.3707], ["Ga", 0.8333, 0.6667, 0.3707], ["Ga", 0.8333, 0.1667, 0.3707], ["N", 0.1667, 0.6667, 0.3573], ["N", 0.3333, 1.0, 0.3573], ["N", 0.1667, 0.1667, 0.3573], ["N", 0.3333, 0.5, 0.3573], ["N", 0.5, 0.8333, 0.3573], ["N", 0.5, 0.3333, 0.3573], ["N", 0.6667, 0.6667, 0.3573], ["N", 0.8333, 1.0, 0.3573], ["N", 0.6667, 0.1667, 0.3573], ["N", 0.8333, 0.5, 0.3573], ["N", 0.0, 0.8333, 0.3573], ["N", 1.0, 0.3333, 0.3573], ["H", 0.3333, 1.0, 0.3359], ["H", 0.1667, 0.1667, 0.3359], ["H", 0.3333, 0.5, 0.3359], ["H", 0.5, 0.8333, 0.3359], ["H", 0.6667, 0.6667, 0.3359], ["H", 0.6667, 0.1667, 0.3359], ["H", 0.8333, 0.5, 0.3359], ["H", 0.0, 0.8333, 0.3359], ["H", 1.0, 0.3333, 0.3359], ["Ga", 0.9989, 0.4975, 0.0026], ["Ga", 0.1704, 0.8342, 0.0011], ["Ga", 0.9986, 0.9983, 0.9986], ["Ga", 0.1661, 0.3308, 0.0015], ["Ga", 0.3319, 0.6642, 0.9998], ["Ga", 0.3323, 0.1681, 0.0016], ["Ga", 0.4971, 0.4956, 0.9993], ["Ga", 0.6647, 0.8264, 0.998], ["Ga", 0.4991, 0.9968, 0.9999], ["Ga", 0.6629, 0.3311, 0.9997], ["Ga", 0.8382, 0.6652, 0.9986], ["Ga", 0.8302, 0.1626, 0.0007], ["N", 0.1672, 0.6652, 0.0142], ["N", 0.3356, 0.001, 0.0133], ["N", 0.1615, 0.1629, 0.0143], ["N", 0.3314, 0.4992, 0.0139], ["N", 0.5014, 0.8314, 0.0127], ["N", 0.4994, 0.3333, 0.0143], ["N", 0.6692, 0.6626, 0.0122], ["N", 0.8284, 0.995, 0.0127], ["N", 0.664, 0.1628, 0.0135], ["N", 0.8317, 0.4986, 0.0133], ["N", 0.002, 0.8321, 0.013], ["N", 0.9975, 0.3294, 0.0139], ["Ga", 0.1675, 0.6668, 0.0548], ["Ga", 0.334, 0.0004, 0.0545], ["Ga", 0.1653, 0.1657, 0.0547], ["Ga", 0.3334, 0.5002, 0.0545], ["Ga", 0.501, 0.8333, 0.054], ["Ga", 0.5003, 0.334, 0.0546], ["Ga", 0.6673, 0.6661, 0.0536], ["Ga", 0.8324, 0.9989, 0.0538], ["Ga", 0.6661, 0.1662, 0.0543], ["Ga", 0.8324, 0.5003, 0.0544], ["Ga", 0.9999, 0.8333, 0.0541], ["Ga", 0.9997, 0.3324, 0.0548], ["N", 0.0, 0.5, 0.0679], ["N", 0.1667, 0.8333, 0.0679], ["N", 0.0, 0.0, 0.0679], ["N", 0.1667, 0.3333, 0.0679], ["N", 0.3333, 0.6667, 0.0679], ["N", 0.3333, 0.1667, 0.0679], ["N", 0.5, 0.5, 0.0679], ["N", 0.6667, 0.8333, 0.0679], ["N", 0.5, 0.0, 0.0679], ["N", 0.6667, 0.3333, 0.0679], ["N", 0.8333, 0.6667, 0.0679], ["N", 0.8333, 0.1667, 0.0679], ["Ga", 0.0, 0.5, 0.109], ["Ga", 0.1667, 0.8333, 0.109], ["Ga", 0.0, 0.0, 0.109], ["Ga", 0.1667, 0.3333, 0.109], ["Ga", 0.3333, 0.6667, 0.109], ["Ga", 0.3333, 0.1667, 0.109], ["Ga", 0.5, 0.5, 0.109], ["Ga", 0.6667, 0.8333, 0.109], ["Ga", 0.5, 0.0, 0.109], ["Ga", 0.6667, 0.3333, 0.109], ["Ga", 0.8333, 0.6667, 0.109], ["Ga", 0.8333, 0.1667, 0.109], ["N", 0.1667, 0.6667, 0.1224], ["N", 0.3333, 1.0, 0.1224], ["N", 0.1667, 0.1667, 0.1224], ["N", 0.3333, 0.5, 0.1224], ["N", 0.5, 0.8333, 0.1224], ["N", 0.5, 0.3333, 0.1224], ["N", 0.6667, 0.6667, 0.1224], ["N", 0.8333, 1.0, 0.1224], ["N", 0.6667, 0.1667, 0.1224], ["N", 0.8333, 0.5, 0.1224], ["N", 0.0, 0.8333, 0.1224], ["N", 1.0, 0.3333, 0.1224], ["Ga", 0.1667, 0.6667, 0.1635], ["Ga", 0.3333, 1.0, 0.1635], ["Ga", 0.1667, 0.1667, 0.1635], ["Ga", 0.3333, 0.5, 0.1635], ["Ga", 0.5, 0.8333, 0.1635], ["Ga", 0.5, 0.3333, 0.1635], ["Ga", 0.6667, 0.6667, 0.1635], ["Ga", 0.8333, 1.0, 0.1635], ["Ga", 0.6667, 0.1667, 0.1635], ["Ga", 0.8333, 0.5, 0.1635], ["Ga", 0.0, 0.8333, 0.1635], ["Ga", 1.0, 0.3333, 0.1635], ["N", 0.0, 0.5, 0.1769], ["N", 0.1667, 0.8333, 0.1769], ["N", 0.0, 0.0, 0.1769], ["N", 0.1667, 0.3333, 0.1769], ["N", 0.3333, 0.6667, 0.1769], ["N", 0.3333, 0.1667, 0.1769], ["N", 0.5, 0.5, 0.1769], ["N", 0.6667, 0.8333, 0.1769], ["N", 0.5, 0.0, 0.1769], ["N", 0.6667, 0.3333, 0.1769], ["N", 0.8333, 0.6667, 0.1769], ["N", 0.8333, 0.1667, 0.1769], ["Ga", 0.0, 0.5, 0.218], ["Ga", 0.1667, 0.8333, 0.218], ["Ga", 0.0, 0.0, 0.218], ["Ga", 0.1667, 0.3333, 0.218], ["Ga", 0.3333, 0.6667, 0.218], ["Ga", 0.3333, 0.1667, 0.218], ["Ga", 0.5, 0.5, 0.218], ["Ga", 0.6667, 0.8333, 0.218], ["Ga", 0.5, 0.0, 0.218], ["Ga", 0.6667, 0.3333, 0.218], ["Ga", 0.8333, 0.6667, 0.218], ["Ga", 0.8333, 0.1667, 0.218], ["N", 0.1667, 0.6667, 0.2314], ["N", 0.3333, 1.0, 0.2314], ["N", 0.1667, 0.1667, 0.2314], ["N", 0.3333, 0.5, 0.2314], ["N", 0.5, 0.8333, 0.2314], ["N", 0.5, 0.3333, 0.2314], ["N", 0.6667, 0.6667, 0.2314], ["N", 0.8333, 1.0, 0.2314], ["N", 0.6667, 0.1667, 0.2314], ["N", 0.8333, 0.5, 0.2314], ["N", 0.0, 0.8333, 0.2314], ["N", 1.0, 0.3333, 0.2314], ["H", 0.3333, 1.0, 0.2528], ["H", 0.1667, 0.1667, 0.2528], ["H", 0.3333, 0.5, 0.2528], ["H", 0.5, 0.8333, 0.2528], ["H", 0.6667, 0.6667, 0.2528], ["H", 0.6667, 0.1667, 0.2528], ["H", 0.8333, 0.5, 0.2528], ["H", 0.0, 0.8333, 0.2528], ["H", 1.0, 0.3333, 0.2528], ["O", 0.9098, 0.757, 0.7399], ["Ga", 0.2398, 0.9607, 0.8779], ["Ga", 0.4537, 0.9666, 0.6977], ["O", 0.2588, 0.5298, 0.6782], ["O", 0.8796, 0.6845, 0.9578], ["O", 0.0153, 0.9632, 0.7822], ["O", 0.0035, 0.0219, 0.6274], ["O", 0.2452, 0.4675, 0.7744], ["O", 0.3203, 0.6577, 0.6271], ["O", 0.2476, 0.3164, 0.8275], ["O", 0.1996, 0.0219, 0.6694], ["O", 0.1801, 0.5299, 0.8581], ["O", 0.6122, 0.3858, 0.8767], ["O", 0.3554, 0.6914, 0.9613], ["O", 0.8692, 0.8775, 0.9068], ["O", 0.2708, 0.8156, 0.698], ["Ga", 0.9272, 0.5519, 0.7957], ["O", 0.7742, 0.556, 0.778], ["O", 0.6865, 0.8487, 0.8505], ["Ga", 0.2664, 0.1986, 0.6828], ["Ga", 0.8353, 0.8273, 0.9448], ["O", 0.4765, 0.0964, 0.6725], ["O", 0.9407, 0.388, 0.7896], ["Ga", 0.2274, 0.3032, 0.7895], ["O", 0.5059, 0.3126, 0.8175], ["Ga", 0.3866, 0.2898, 0.8461], ["Ga", 0.8515, 0.3453, 0.6452], ["O", 0.5455, 0.5034, 0.6253], ["O", 0.5015, 0.9965, 0.959], ["O", 0.0918, 0.1951, 0.6772], ["O", 0.6892, 0.3248, 0.6267], ["Ga", 0.3461, 0.686, 0.7005], ["O", 0.2917, 0.333, 0.7113], ["Ga", 0.8815, 0.7639, 0.7793], ["O", 0.646, 0.1761, 0.7917], ["O", 0.6676, 0.1897, 0.9084], ["Ga", 0.5167, 0.2062, 0.8949], ["Ga", 0.1427, 0.3584, 0.6978], ["O", 0.4453, 0.2961, 0.9168], ["O", 0.1599, 0.8626, 0.6276], ["Ga", 0.4822, 0.4825, 0.7018], ["O", 0.4579, 0.3344, 0.6768], ["O", 0.1492, 0.3282, 0.9621], ["O", 0.7331, 0.854, 0.7206], ["Ga", 0.998, 0.3379, 0.9474], ["O", 0.6253, 0.6466, 0.9082], ["Ga", 0.0528, 0.378, 0.7629], ["O", 0.006, 0.5009, 0.6266], ["Ga", 0.4824, 0.6452, 0.939], ["O", 0.5604, 0.0103, 0.7303], ["O", 0.6523, 0.5341, 0.7226], ["O", 0.3782, 0.137, 0.8652], ["Ga", 0.9046, 0.4142, 0.703], ["O", 0.3072, 0.1875, 0.9648], ["O", 0.4544, 0.9513, 0.626], ["O", 0.4362, 0.6235, 0.8186], ["O", 0.7938, 0.3476, 0.7364], ["Ga", 0.6701, 0.6647, 0.6416], ["O", 0.7665, 0.8341, 0.7925], ["Ga", 0.7787, 0.4903, 0.8598], ["O", 0.3275, 0.0074, 0.7941], ["O", 0.1588, 0.1734, 0.9133], ["Ga", 0.0096, 0.0517, 0.8938], ["O", 0.9099, 0.4791, 0.8817], ["Ga", 0.1046, 0.5973, 0.8819], ["Ga", 0.661, 0.1727, 0.9473], ["O", 0.6498, 0.3141, 0.9623], ["O", 0.0025, 0.3517, 0.9108], ["O", 0.8502, 0.7252, 0.6277], ["Ga", 0.6, 0.7625, 0.8101], ["Ta", 0.2923, 0.3026, 0.9385], ["O", 0.7792, 0.0667, 0.7588], ["Ga", 0.6374, 0.9007, 0.7446], ["O", 0.633, 0.8067, 0.6274], ["O", 0.8557, 0.1857, 0.6288], ["O", 0.6333, 0.638, 0.6793], ["O", 0.1944, 0.9283, 0.7391], ["Ga", 0.3743, 0.6258, 0.7574], ["O", 0.4272, 0.4532, 0.8636], ["Ga", 0.6873, 0.1714, 0.752], ["Ta", 0.3523, 0.8384, 0.9347], ["Ga", 0.0242, 0.8855, 0.6481], ["O", 0.1911, 0.8167, 0.9626], ["O", 0.3564, 0.4797, 0.9171], ["O", 0.5461, 0.2614, 0.7528], ["Ga", 0.9994, 0.7952, 0.847], ["O", 0.899, 0.1165, 0.8803], ["O", 0.6596, 0.7855, 0.959], ["Ga", 0.8504, 0.2775, 0.8882], ["O", 0.9966, 0.3739, 0.6721], ["Ga", 0.1899, 0.0135, 0.7707], ["O", 0.1557, 0.6887, 0.9171], ["O", 0.459, 0.7855, 0.9153], ["Ga", 0.5084, 0.4659, 0.8976], ["O", 0.7465, 0.1952, 0.8542], ["O", 0.263, 0.676, 0.7373], ["O", 0.7518, 0.3494, 0.6772], ["Ga", 0.3293, 0.0084, 0.6445], ["O", 0.4578, 0.485, 0.962], ["O", 0.0584, 0.6469, 0.7665], ["Ga", 0.1619, 0.5044, 0.6444], ["O", 0.5232, 0.7829, 0.7726], ["O", 0.8285, 0.1866, 0.9612], ["O", 0.1572, 0.3466, 0.6267], ["Ga", 0.8053, 0.2645, 0.8165], ["Ga", 0.3134, 0.5043, 0.8444], ["O", 0.8188, 0.4399, 0.8262], ["O", 0.985, 0.6063, 0.7067], ["Ga", 0.6995, 0.4417, 0.7476], ["Ga", 0.0128, 0.1813, 0.6429], ["O", 0.0028, 0.4975, 0.9633], ["Ta", 0.7905, 0.7344, 0.7084], ["O", 0.919, 0.8235, 0.6804], ["O", 0.3943, 0.1767, 0.6262], ["O", 0.4465, 0.6148, 0.7222], ["Ga", 0.481, 0.8142, 0.642], ["O", 0.3543, 0.979, 0.908], ["O", 0.1407, 0.7757, 0.8643], ["O", 0.4973, 0.8345, 0.6802], ["O", 0.0786, 0.9716, 0.8661], ["O", 0.9713, 0.9818, 0.9613], ["Ga", 0.7817, 0.0431, 0.8508], ["Ga", 0.0325, 0.6624, 0.947], ["Ga", 0.8988, 0.0455, 0.7846], ["Ta", 0.1209, 0.735, 0.732], ["O", 0.3072, 0.2096, 0.7742], ["O", 0.0521, 0.2161, 0.774], ["O", 0.0381, 0.3798, 0.7252], ["O", 0.8479, 0.1108, 0.8158], ["Ga", 0.733, 0.7641, 0.8804], ["Ga", 0.5708, 0.2835, 0.6578], ["O", 0.8191, 0.6784, 0.8609], ["Ta", 0.4733, 0.1887, 0.7892], ["O", 0.9757, 0.7347, 0.8108]]}, "definitions": "The barrier for holes is the channel's valence edge less the insulator's, and that for electrons is the insulator's conduction edge less the channel's. By our own rule, the glass's valence edge passes over one filled level for every 20 anions, which in oxides usually puts it 0.2 to 0.7 eV under the highest, and with nitrogen can put it further. Its conduction edge passes over up to as many empty levels that are spread over fewer than ten atoms.", "run_times": ["r²SCAN and HSE06 on the channel's crystal (4 atoms): 11 s on 16 vCPUs (Intel Xeon).", "melt, quench and vibrations of the glass with PET-MAD, 6 runs (120 atoms): 2,611 to 5,065 s each on 4 vCPUs (AMD EPYC).", "r²SCAN relaxation of the glass in the DFT code, 6 runs (120 atoms): 136 to 478 s each on 16 vCPUs (AMD EPYC, Intel Xeon).", "levels of the glass in the DFT code, once with HSE06 and twice with dielectric-dependent PBE0, 6 runs (120 atoms): 366 to 683 s each on 16 vCPUs (AMD EPYC).", "melt and quench of the insulator on the channel with PET-MAD, 10 runs (302 atoms): 941 to 3,780 s each on 16 vCPUs (AMD EPYC, Intel Xeon).", "r²SCAN relaxation of the stack in the DFT code, 10 runs (392 atoms): 426 to 1,623 s each on 16 vCPUs (AMD EPYC, Intel Xeon)."]}